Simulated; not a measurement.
{"formula": "Fe3Pt", "space_group": "Pmmm", "property": "magnetic moments under pressure", "method": {"name": "r²SCAN, from cells of slightly less and more volume with the shape and atoms relaxed, at 0 K", "program": "dft", "known_error": "In our tests of r²SCAN on three strongly magnetic metals, the net moment's fall with pressure was within 12% of the measured one in two of them, but three times too small in YFe₂, and in 29 crystals whose d ln m/d ln V was 1 or more, another meta-GGA found no magnetic order in half, and typically differed by a factor of two in the rest."}, "notes": ["The values leave out spin–orbit coupling.", "The remaining notes are on the crystal's structure and ground state.", "r²SCAN puts the magnetic metals Cr, Fe and Co too low in energy beside many of their compounds, so one that has been made can seem unstable, most of all where that element is among its competing phases.", "r²SCAN can give a metal moments that are too large, or that the real one lacks, and can choose the wrong order."], "caution": "The crystal's structure or ground state is in some doubt; see the notes after the results.", "structure": {"cell": {"a": 2.804, "b": 3.16, "c": 5.853}, "sites": [["Fe", "1a", 0, 0, 0], ["Fe", "2t", 0.5, 0.5, 0.2338], ["Pt", "1c", 0, 0, 0.5]], "relaxed_in": "r²SCAN", "starting_structure": "a calculated one from the Alexandria database"}, "values": {"log_moment_slope_with_log_volume": 0.42, "hydrostatic_bulk_modulus_GPa": 189}, "ground_state": {"method": "r²SCAN", "program": "dft", "energy_above_hull_meV_per_atom": 31, "magnetic_order": "ferromagnetic"}, "notes_on_the_results": {"notes": ["With 2% less and more volume (steps of 0.02 in ln V), and the shape and atoms relaxed, in the same magnetic order, the pressure changes by +3.94 and −3.61 GPa, which is a bulk modulus of 189 GPa. Each 1% of volume changes a by 0.16%, b by 0.56% and c by 0.27%.", "The integral of the spin density's size, which is 2.52 μB per atom, changes by −0.87% when squeezed and by +0.82% when stretched, so d ln m/d ln V is 0.42. The net moment changes by −0.060 and +0.054 μB per formula unit.", "The remaining notes are on the crystal's structure and ground state.", "The crystal lies 31 meV per atom above another structure of this formula, one from Alexandria in space group Pm-3n."]}, "run_times": {"this_property": ["r²SCAN relaxation in a fixed cell, 8 runs (4 atoms, 3,840 k-points, spin-polarised): from 10 s (1 step) to 25 s (3 steps) on 16 vCPUs (AMD EPYC), summing to 2.5 min."]}}